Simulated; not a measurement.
{"formula": "Ba2Rh3IrSb4", "space_group": "P-4m2", "property": "relaxed structure and formation energy", "method": {"name": "r²SCAN", "program": "dft", "known_error": "On compounds other than oxides and halides in our tests, it missed measured formation enthalpies by 0.06 eV per atom and volumes by 1.6% on average. Its competing phases and elements may have used any of our builds. Put on one zero, their energies agreed within 0.13 meV per atom in nine of ten, but about one magnetic run in fifty ended in another state."}, "notes": ["A learned potential took the relaxation's first steps, and DFT finished it. No distortion of lower symmetry was looked for, except any that an order of spins or orbitals brings, so the crystal may be unstable against one.", "The values with spin–orbit coupling rest on a further run, with no atom moved and the spins started along c. All the others leave it out.", "The hull is built from a list of measured and predicted phases of these elements, in the same method. Most of those were relaxed by a learned potential and then loosely by DFT, which in a few left the potential's cell as it was.", "In our tests the cohesive energies of 22 transition metals missed by 0.4 eV per atom on average, and a compound carries its elements' errors in proportion.", "The states at the Fermi level are averaged over about 0.1 eV.", "A label such as Rh1 counts that element's sites, in the structure's order.", "The formation energy is relative to bcc Ba, fcc Rh, fcc Ir and rhombohedral Sb.", "Our list of phases has no other structure of this formula, so none was compared."], "caution": "Some of these results are doubtful; see the notes after them.", "structure": {"cell": {"a": 4.65, "c": 10.721}, "sites": [["Ba", "2g", 0, 0.5, 0.251], ["Rh", "1a", 0, 0, 0], ["Rh", "2g", 0, 0.5, 0.6197], ["Ir", "1b", 0.5, 0.5, 0], ["Sb", "1c", 0.5, 0.5, 0.5], ["Sb", "1d", 0, 0, 0.5], ["Sb", "2g", 0, 0.5, 0.8746]], "relaxed_in": "r²SCAN", "before_relaxation": {"source": "a calculated one from the Alexandria database", "space_group": "P-4m2", "cell": {"a": 4.664, "c": 10.856}, "sites": [["Ba", "2g", 0, 0.5, 0.2514], ["Rh", "1a", 0, 0, 0], ["Rh", "2g", 0, 0.5, 0.6229], ["Ir", "1b", 0.5, 0.5, 0], ["Sb", "1c", 0.5, 0.5, 0.5], ["Sb", "1d", 0, 0, 0.5], ["Sb", "2g", 0, 0.5, 0.8749]]}}, "values": {"formation_energy_eV_per_atom": -0.725, "energy_above_hull_meV_per_atom": 48, "cohesive_energy_eV_per_atom": 4.49, "band_gap_eV": 0.0, "states_at_fermi_level_per_eV_per_atom": 0.5, "unenhanced_sommerfeld_coefficient_mJ_per_K2_per_mol_of_atoms": 1.17, "density_g_per_cm3": 9.05, "volume_Å3_per_atom": 23.18, "magnetic_order": "antiferromagnetic", "kind_of_order_is_decided_in_this_method": false, "net_moment_μB_per_formula_unit": 0.0, "formation_energy_with_spin_orbit_eV_per_atom": -0.718, "band_gap_with_spin_orbit_eV": 0.0, "states_at_fermi_level_with_spin_orbit_per_eV_per_atom": 0.61, "dimensions_of_bonding": 3, "is_polar": false, "nearest_neighbours_Å": {"Rh–Sb": 2.66, "Ir–Sb": 2.69, "Ba–Sb": 3.54}, "neighbours": {"Ba": "8 Sb (4 at 3.54 and 4 at 3.55 Å), 6 Rh (2 at 3.56 and 4 at 3.57 Å) and 2 Ir at 3.56 Å [1 more Sb at 4.03 Å]", "Rh1": "4 Sb at 2.69 Å, 4 Ir at 3.29 Å and 4 Ba at 3.56 Å", "Rh2": "5 Sb (4 at 2.66 and 1 at 2.73 Å) and 4 Ba at 3.57 Å", "Ir": "4 Sb at 2.69 Å, 4 Rh at 3.29 Å and 4 Ba at 3.56 Å", "Sb1 and Sb2": "4 Rh at 2.66 Å, 4 Sb at 3.29 Å and 4 Ba at 3.54 Å", "Sb3": "3 Rh (2 at 2.69 and 1 at 2.73 Å), 2 Ir at 2.69 Å and 4 Ba at 3.55 Å [1 more Ba at 4.03 Å]"}, "lowest_mixture_of_other_formulas": [{"formula": "BaRh2Sb2", "space_group": "C2/c", "share_of_atoms": 0.75, "formation_energy_eV_per_atom": -0.821, "structure_is_from": "our own calculations"}, {"formula": "Ba5Sb4", "space_group": "Cmce", "share_of_atoms": 0.09, "formation_energy_eV_per_atom": -1.313, "structure_is_from": "the Materials Project"}, {"formula": "IrSb2", "space_group": "P2_1/c", "share_of_atoms": 0.09, "formation_energy_eV_per_atom": -0.434, "structure_is_from": "the Materials Project"}, {"formula": "Ir", "share_of_atoms": 0.07}], "energy_above_that_mixture_meV_per_atom": 48}, "notes_on_the_results": {"notes": ["The magnetic order is undecided, since the lowest states are too close to rank with confidence. DFT often gives a metal weak moments that the real one lacks, so this one's may not be real.", "The moments vanish in a run with spin–orbit coupling, so the magnetic order that is given may exist only without it."]}, "run_times": {"relaxation_and_ground_state": ["The learned potential PET-MAD, first guess at the structure, which DFT may not use (10 atoms): 11 s on 4 vCPUs (AMD EPYC).", "r²SCAN single point, 3 runs (10 atoms): from 11 s (144 k-points, light settings) to 24 s (144 k-points, spin-polarised, light settings) on 4 vCPUs (AMD EPYC), summing to 52 s.", "r²SCAN single point, 8 runs (spin-polarised): from 16 s (20 atoms, 72 k-points, light settings) to 47 s (40 atoms, 36 k-points, light settings) on 16 vCPUs (AMD EPYC), summing to 4.1 min.", "r²SCAN relaxation, 4 runs (spin-polarised): from 19 s (10 atoms, 192 k-points, 5 steps) to 55 s (20 atoms, 256 k-points, 3 steps) on 16 vCPUs (AMD EPYC), summing to 2.4 min.", "r²SCAN single point (10 atoms, 144 k-points, spin-polarised, light settings): 59 s on 4 vCPUs (AMD EPYC).", "r²SCAN single point, 3 runs (20 atoms, 72 k-points, spin-polarised, light settings): 70 s to 2.0 min each on 16 vCPUs (AMD EPYC), summing to 4.4 min.", "r²SCAN single point with band energies (20 atoms, 256 k-points, bands at 75 k-points, spin-polarised): 96 s on 16 vCPUs (AMD EPYC).", "r²SCAN single point with density of states (20 atoms, 50 k-points, 400-point k-mesh for the density of states, spin-polarised): 46 s on 16 vCPUs (AMD EPYC).", "r²SCAN+SOC single point with density of states, 2 runs (20 atoms, 50 k-points, 400-point k-mesh for the density of states): 2.0 min each on 16 vCPUs (AMD EPYC).", "r²SCAN+SOC single point with density of states (20 atoms, 50 k-points, 400-point k-mesh for the density of states): 15 min on 32 vCPUs (Intel Xeon).", "Together these used 13 vCPU-hours."]}}